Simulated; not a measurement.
{"property": "core-level binding energies and their shifts (XPS)", "surface": "bare Ta(110)", "species": "MeOH (methanol), after a reaction on the surface. It is split into CH3O (bonded to the surface's Ta) and H (bonded to the surface's Ta). Within the adsorbate 1 O–H bond opened.", "structure_from": "r²SCAN+rVV10 in our DFT code relaxed it, after a search with a learned potential. That search was for the whole adsorbate and met this product on the way, so other products may lie lower, and the barrier to it wasn't calculated. In that functional it lies at -3.76 eV from the clean slab and the free adsorbate.", "series": ["Core levels of the products of the adsorption of water and the alcohols, ROH, on bare Ta(110), changing the group R", "Core levels of the products of the adsorption of MeOH on the close-packed faces of bare metals, changing the metal"], "slab": "The slab was cut from the bulk crystal, with 4 atomic layers. The lowest 2 are held at the bulk's places. Here its cell has 64 Ta, C, O and 4 H in all, on 1.23 nm², which makes 0.81 of the added species per nm².", "definition": "A binding energy is the energy that takes one electron out of that atom's core shell, with the other electrons relaxed and the nuclei held, as in the main line of an X-ray photoelectron spectrum (XPS). It counts from the Fermi level. For a shift from a gas, the clean face's work function is added. A shift is this line less the other, so that a positive one is a higher binding energy. Its initial-state part is the change in the depth of the shell's Kohn–Sham level without a hole, and its final-state part is the rest, which is negative where the hole is better screened. Satellites, multiplets and vibrations are left out.", "method": "Plane-wave PAW DFT in VASP 6.6.1, in r²SCAN, RPBE and PBEsol, all on that one structure, with a cutoff of 450 eV, real-space projectors, Gaussian smearing of 0.15 eV, a shifted 3×3 mesh, and the Coulomb kernel cut off across the vacuum. The PAW files are Ta_pv, C, O and H. Each energy is the difference of two self-consistent total energies, with and without the hole (ΔSCF). The hole is spherical and has no spin, and the rest of the core is frozen. The runs have no spin. The electron goes to the Fermi level. Our own classical correction, for a charge and its mirror image with the calculated dipole, takes out the repulsion of the hole's periodic images. Charges are Bader's, from critic2, and count the hole's own. They're only a rough guide to a shift, since a hole makes its atom's basin swell, and the border between two atoms of one element moves easily. So a species' gain of Bader electrons overstates what the hole draws from the slab, most of all where its atom is bonded to the surface. A bond here is a distance within about 0.4 Å of the sum of two covalent radii.", "scale": "The calculation gives only differences, so each functional is made to match one measured line of each element, which no shift depends on: O 1s at 539.9 eV in H2O gas (as given by Ozaki et al., 2016); C 1s at 290.84 eV in CH4 gas (as given by Wang and Chong, 2025); Ta 4f7/2 at 21.6 eV from the Fermi level in tantalum (as given by the X-Ray Data Booklet).", "known_errors": "Our lab check was on faces of metals, clean and with atoms or small molecules. r²SCAN missed 19 measured shifts of the substrate's own top atoms by 0.07 eV on average, or 20% of their mean size (RPBE by 0.06 eV and PBEsol by 0.06 eV), and by 0.1 at most, and had the right sign in 15 of the 15 of 0.2 eV or more. It missed 34 binding energies by 0.20 eV on average, or 0.05% (RPBE by 0.26 eV and PBEsol by 0.27 eV), and by 0.7 at most. In a change of those from one species or surface to another it missed by 0.29 eV, or 23% of the changes' mean size. That met our own marks. On the molecules by which we chose the PAW files, r²SCAN's shifts differed on average from those of all-electron PySCF, whose whole core relaxes, by 0.03 eV for O (2%; 8 molecules; 0.05 eV in the final-state part alone), 0.05 eV for C (1%; 10 molecules; 0.03 eV in the final-state part alone) and 0.19 eV for Ta (6%; 3 molecules; 0.07 eV in the final-state part alone). In tests on Al, Cu or Ru, a line moved by 0.02 eV on average and 0.07 at most with the holes twice as far apart, at the same coverage (6 holes, in PBEsol); by 0.01 eV on average and 0.02 at most with a finer k-mesh (6 holes, in PBEsol); by 0.04 eV on average and 0.14 at most with a cutoff of 600 eV and exact projectors (6 holes, in r²SCAN). At the top of a tall species the holes' distance moved one by 0.11 eV. No thicker slab of a metal was tested. No shift of a surface species from a free molecule was checked against measurements, and such a one also has the error of the face's vacuum level. The lines are for this coverage, and include the field of the species in the other cells. In three PBEsol tests outside metals, a quarter of the coverage moved a line by 0.14 to 0.37 eV, or 14 to 27% of the species' change to the vacuum level. A line also depends on its structure: bonds 0.02 Å shorter moved one molecule's Hf 4f by 0.22 eV.", "substrate": {"about": "Its own lines are of a hole in a supercell of 64 atoms of the bulk crystal, at the slab's calculated lattice. The scales' crystals have lattices of their own, so even a pure metal's line can differ a little from the one that sets its scale.", "binding_energy_eV": {"Ta 4f7/2": {"r²SCAN": 21.57, "RPBE": 21.57, "PBEsol": 21.57}}, "clean_face's_work_function_eV": {"r²SCAN": 4.89, "RPBE": 4.66, "PBEsol": 4.88}, "work_function_with_the_species_in_r²SCAN_eV": 4.38}, "lines": [{"line": "O 1s", "atom": "O1", "which_is": "O in CH3O, bonded to C, and to 3 Ta of the surface", "atoms_like_it_with_itself": 1, "bond_lengths_ang": {"C": [1.45], "surface Ta": [2.17, 2.2, 2.21]}, "height_over_the_clean_face's_outermost_heavy_atom_ang": 1.3, "binding_energy_eV": {"r²SCAN": 532.45, "RPBE": 532.48, "PBEsol": 532.64}, "shifts": [{"from": "free MeOH's O bonded to H and C", "eV": {"r²SCAN": -1.76, "RPBE": -1.95, "PBEsol": -1.66}, "initial-state_part_in_r²SCAN_eV": 2.62, "final-state_part_in_r²SCAN_eV": -4.38}], "in_r²SCAN": {"bader_charge_without_and_with_the_hole_e": [-1.28, -0.81], "species'_gain_of_bader_electrons_with_the_hole": 0.41, "correction_for_the_hole's_images_already_included_eV": -0.01}}, {"line": "C 1s", "atom": "C2", "which_is": "C in CH3O, bonded to 3 H and O", "atoms_like_it_with_itself": 1, "bond_lengths_ang": {"H": [1.09, 1.09, 1.09], "O": [1.45]}, "height_over_the_clean_face's_outermost_heavy_atom_ang": 2.8, "binding_energy_eV": {"r²SCAN": 286.31, "RPBE": 286.26, "PBEsol": 286.22}, "shifts": [{"from": "free MeOH's C bonded to 3 H and O", "eV": {"r²SCAN": -1.3, "RPBE": -1.51, "PBEsol": -1.38}, "initial-state_part_in_r²SCAN_eV": 1.61, "final-state_part_in_r²SCAN_eV": -2.91}], "in_r²SCAN": {"bader_charge_without_and_with_the_hole_e": [0.4, -0.67], "species'_gain_of_bader_electrons_with_the_hole": 0.44, "correction_for_the_hole's_images_already_included_eV": -0.03}}, {"line": "Ta 4f7/2", "atom": "Ta3", "which_is": "surface Ta bonded to H and 10 Ta, and to O of the species", "atoms_like_it_with_itself": 1, "bond_lengths_ang": {"H": [2.01], "Ta": "2.79 to 3.29", "species O": [2.2]}, "height_over_the_clean_face's_outermost_heavy_atom_ang": 0.0, "binding_energy_eV": {"r²SCAN": 22.23, "RPBE": 22.2, "PBEsol": 22.19}, "shifts": [{"from": "the substrate's own line", "eV": {"r²SCAN": 0.67, "RPBE": 0.63, "PBEsol": 0.63}, "initial-state_part_in_r²SCAN_eV": 0.74, "final-state_part_in_r²SCAN_eV": -0.07}], "in_r²SCAN": {"bader_charge_without_and_with_the_hole_e": [0.39, -0.31], "correction_for_the_hole's_images_already_included_eV": 0.0}}, {"line": "Ta 4f7/2", "atom": "Ta4", "which_is": "surface Ta bonded to H and 10 Ta", "atoms_like_it_with_itself": 2, "bond_lengths_ang": {"H": [2.05], "Ta": "2.78 to 3.33"}, "height_over_the_clean_face's_outermost_heavy_atom_ang": 0.0, "binding_energy_eV": {"r²SCAN": 22.03, "RPBE": 22.0, "PBEsol": 22.01}, "shifts": [{"from": "the substrate's own line", "eV": {"r²SCAN": 0.47, "RPBE": 0.44, "PBEsol": 0.44}, "initial-state_part_in_r²SCAN_eV": 0.58, "final-state_part_in_r²SCAN_eV": -0.11}], "in_r²SCAN": {"bader_charge_without_and_with_the_hole_e": [0.07, -0.63], "correction_for_the_hole's_images_already_included_eV": 0.0}}, {"line": "Ta 4f7/2", "atom": "Ta5", "which_is": "surface Ta bonded to 10 Ta, and to O of the species", "atoms_like_it_with_itself": 2, "bond_lengths_ang": {"Ta": "2.79 to 3.30", "species O": [2.21]}, "height_over_the_clean_face's_outermost_heavy_atom_ang": 0.0, "binding_energy_eV": {"r²SCAN": 22.05, "RPBE": 22.02, "PBEsol": 22.03}, "shifts": [{"from": "the substrate's own line", "eV": {"r²SCAN": 0.49, "RPBE": 0.45, "PBEsol": 0.46}, "initial-state_part_in_r²SCAN_eV": 0.59, "final-state_part_in_r²SCAN_eV": -0.1}], "in_r²SCAN": {"bader_charge_without_and_with_the_hole_e": [0.15, -0.54], "range_of_the_like_atoms'_initial-state_shifts_from_this_one_eV": [0.0, 0.18], "correction_for_the_hole's_images_already_included_eV": 0.0}}], "agreement_of_the_functionals": {"shifts_whose_sign_they_agree_on": 5, "shifts_whose_sign_they_disagree_on": 0, "their_mean_span": "0.12 eV, or 13% of the shifts' mean size"}, "clean_face's_top_atoms'_binding_energies_in_r²SCAN_eV": ["Ta bonded to 10 Ta, 0.0 Å deep: 21.91", "Ta bonded to 14 Ta, 2.2 Å deep: 21.58"], "structure": {"about": "In Å, with z along the outward normal. The atoms with lines are numbered, and the rest of the species and the slab's nearest atoms follow.", "cell_ang": [[11.41, 0.0, 0.0], [-3.803, 10.757, 0.0], [0.0, 0.0, 21.0]], "atoms": ["O1 0.00 0.00 0.00", "C2 -0.01 0.00 1.45", "Ta3 -0.44 -1.73 -1.29", "Ta4 -3.24 6.35 -1.29", "Ta5 -1.46 1.00 -1.32", "H 0.85 -0.59 1.80", "H 0.06 1.03 1.80", "H -0.94 -0.45 1.79", "H 0.98 -2.69 -0.25", "Ta 1.47 0.95 -1.28", "Ta -2.31 7.66 -3.56", "Ta -2.33 -0.40 -3.58", "Ta 0.53 -0.41 -3.55", "Ta -0.43 2.29 -3.57", "Ta -2.36 3.65 -1.32", "Ta -4.26 0.97 -1.32", "Ta -1.36 -3.09 -3.58", "Ta -4.21 4.97 -3.57", "Ta -3.30 -1.73 -1.34", "Ta -6.10 6.33 -1.34", "Ta -0.34 6.26 -1.33", "Ta 2.53 -1.84 -1.34", "Ta -3.28 2.29 -3.57", "Ta -1.36 4.97 -3.57", "Ta 0.53 3.61 -1.36", "Ta -5.18 3.65 -1.33"]}, "run_times": ["the ground state of a slab in VASP, in PBEsol and then RPBE and then r²SCAN (70 atoms): 1,239 s on 16 vCPUs (AMD EPYC).", "a core hole of a slab in VASP, in PBEsol and then RPBE and then r²SCAN, 5 runs (70 atoms): 1,712 to 3,032 s each on 16 vCPUs (AMD EPYC, Intel Xeon)."]}